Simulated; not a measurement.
{"formula": "TlRa2LaCu2O7", "space_group": "Pmm2", "property": "magnetic ground state among collinear orders", "method": {"name": "r²SCAN+U (U = 3 eV on Cu)", "program": "dft", "known_error": "It can choose the wrong order, or give one to a crystal that really has none, and on three antiferromagnets of divalent Cu in our tests, r²SCAN with a U made the strongest coupling 1.3 to 1.9 times the measured one."}, "notes": ["The moments are spins alone, and a site's is that within a sphere whose radius is about 0.4 of its atom's shortest bond.", "The values with spin–orbit coupling rest on a further run, with no atom moved and the spins started along c. All the others leave it out.", "Nearly all the compounds of Ra from which the hull is built are copies of like elements' compounds, so a missing competing phase is likelier than usual.", "In our tests on ten oxides and oxychlorides of divalent Cu, the gap in r²SCAN with a U missed measured ones by 0.4 eV on average, and was from 1.0 too narrow to 0.4 too wide.", "Where Cu is beyond divalent, the gap and the moments can be false: r²SCAN with a U gave both to LaCuO₃, whose films are paramagnetic metals (Wang et al., arXiv:2504.07369, 2025)."], "caution": "Some of these results are doubtful; see the notes after them.", "structure": {"cell": {"a": 3.941, "b": 13.028, "c": 3.976}, "sites": [["Tl", "1a", 0, 0, 0], ["Ra", "2h", 0.5, 0.2036, 0.4377], ["La", "1d", 0.5, 0.5, 0.4384], ["Cu", "2g", 0, 0.366, 0.9379], ["O", "1c", 0.5, 0, 0.3068], ["O", "2g", 0, 0.1601, 0.9202], ["O", "2g", 0, 0.3798, 0.4379], ["O", "2h", 0.5, 0.3807, 0.9394]], "relaxed_in": "r²SCAN+U (U = 3 eV on Cu)", "starting_structure": "a guess, made by putting other elements into another crystal's structure, with its cell estimated from like compounds, by learned potentials and a fit to DFT's volumes"}, "values": {"magnetic_order": "antiferromagnetic", "kind_of_order_is_decided_in_this_method": true, "net_moment_μB_per_formula_unit": 0.0, "site_moments_μB": {"Cu": [0.57, -0.57]}, "with_spin_orbit": {"sizes_of_spin_moments_μB": {"Cu": 0.57}}, "without_it_on_the_same_k_points": {"sizes_of_spin_moments_μB": {"Cu": 0.57}}, "list_of_orders": [{"order": "the ground state's order (spins opposed in all of the Cu–Cu pairs at 3.49 Å, all at 3.94 Å, all at 3.98 Å and all at 9.54 Å)", "energy_meV_per_magnetic_atom": -158}, {"order": "spins opposed in all of the Cu–Cu pairs at 3.49 Å, all at 3.94 Å, all at 3.98 Å and none at 9.54 Å", "energy_meV_per_magnetic_atom": -158}, {"order": "spins opposed in none of the Cu–Cu pairs at 3.49 Å, all at 3.94 Å, all at 3.98 Å and none at 9.54 Å", "energy_meV_per_magnetic_atom": -156}, {"order": "spins opposed in none of the Cu–Cu pairs at 3.49 Å, all at 3.94 Å, all at 3.98 Å and all at 9.54 Å", "energy_meV_per_magnetic_atom": -156}, {"order": "parallel spins (0.4 μB on Cu)", "energy_meV_per_magnetic_atom": 0}]}, "ground_state": {"method": "r²SCAN+U", "program": "dft", "energy_above_hull_meV_per_atom": 0}, "notes_on_the_results": {"notes": ["By their coarse meshes of k-points, the list's energies can be several meV off.", "Spins are opposed in all of the Cu–Cu pairs at 3.49 Å and in all at 3.94 Å. The pairs that O bridges at over 140° are Cu–O–Cu at 3.94 Å (169°) and 3.98 Å (170°), all opposed.", "This is the lowest state found from 18 collinear starts. The list's distances and energies, per Cu, are from rougher runs with fewer k-points, on the structure relaxed from parallel spins. With the full k-points, and relaxed only where that promised a gain, this state lies 158 meV per Cu below parallel spins. Relaxing this order promised next to no gain, so its structure is the one to which the parallel start relaxed. The list leaves out further states, from −78 up. In the list, the state at 0 is a metal.", "The electrons with a U may settle in several states, and this is the lowest that a search found in this cell."]}}